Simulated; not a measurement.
{"formula": "Ba2CrTe3", "space_group": "Pnma", "property": "Bader charges", "method": {"name": "r²SCAN+rVV10, with Bader's analysis of the density", "program": "our DFT code", "known_error": "In our tests on over 100 crystals, our DFT code's and VASP's mean charges of an element differed by 0.01 e in the median, and by about 0.3 e at most, in perchlorates, where our DFT code's match a calculation with all the electrons."}, "notes": ["Sites are numbered by element in the order of the structure's list, and are given only where an element's atoms differ by 0.05 e or more.", "A Bader charge is not an oxidation state: in a salt it's usually smaller, and in an alloy it also counts how the atoms share the space.", "Our own script averages the atoms' charges, and gives any maximum of the density on a bond between two like atoms of a non-metal or metalloid to those atoms.", "Electrons between the atoms, as in an electride, count as an atom's unless the density has a maximum there.", "The values leave out spin–orbit coupling.", "The remaining notes are on the crystal's structure and ground state.", "r²SCAN+rVV10 can give a metal moments that are too large, or that the real one lacks, and can choose the wrong order.", "r²SCAN puts the magnetic metals Cr, Fe and Co too low in energy beside many of their compounds, so this crystal's energy above the hull may be too high."], "values": {"mean_charges_e": {"Ba": 1.4, "Cr": 0.84, "Te": -1.21}, "charges_of_unlike_sites_e": {"Te1": -1.24, "Te2": -1.22, "Te3": -1.18}, "mean_basin_volumes_Å3": {"Ba": 29.0, "Cr": 16.5, "Te": 47.2}}, "structure": {"cell": {"a": 9.648, "b": 4.794, "c": 18.691}, "sites": [["Ba", "4c", 0.092, 0.25, 0.2109], ["Ba", "4c", 0.2483, 0.25, 0.9566], ["Cr", "4c", 0.1244, 0.25, 0.6307], ["Te", "4c", 0.1742, 0.25, 0.773], ["Te", "4c", 0.3791, 0.25, 0.5693], ["Te", "4c", 0.4977, 0.25, 0.1011]], "relaxed_in": "r²SCAN+rVV10", "starting_structure": "a guess, made by putting other elements into another crystal's structure, and relaxing or resizing it with learned potentials"}, "ground_state": {"method": "r²SCAN+rVV10", "program": "our DFT code", "energy_above_hull_meV_per_atom": 88, "magnetic_order": "ferromagnetic"}, "run_times": {"this_property": ["Our DFT code, r²SCAN+rVV10 single point with Bader charges (24 atoms, 112 k-points, spin-polarised): 3.6 min on 16 vCPUs (Intel Xeon)."]}}